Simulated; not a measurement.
{"film": "Mo", "face": "Mo(110)", "precursor": "MoO2I2", "co_reactants": ["O2"], "about": "A calculated cycle of thermal atomic layer deposition (ALD), in growth on one face of the film itself, so it says nothing of nucleation on another material. Its values are calculated, and use a measurement only where they say so. The precursor and the process may never have been tried, and volatility wasn't calculated. * marks an adsorbed species, (g) a gas and (s) a solid. Formulas show which atoms are joined, and no multiple bonds.", "caveat": "In rev-vdW-DF2's tests of this slab with Cl, CO and an adatom, a finer k-mesh than the energies' moved an energy of adsorption by up to 0.03 eV (1.5%), a wider cell (where the site was the same) by 0.02 eV (0.8%), and more held layers by 0.02 eV (0.9%), where the percentages are of those energies' mean size.", "series": ["Thermal ALD on Mo(110) with O2, in which the metal's precursor changes", "Thermal ALD on Mo(110) from MoO2I2, in which the co-reactant changes", "Thermal ALD from MoO2I2 and O2, in which the film or its face changes"], "conditions": "MoO2I2 at 10 Pa for 2 s, then O2 at 100 Pa for 10 s, each followed by 5 s in vacuum.", "method": {"slab": "The slab was cut from the crystal at rev-vdW-DF2's lattice (a = 3.149 Å), and is 6.7 Å thick, with its lowest 50% of atoms held.", "dft": "Plane-wave PAW DFT in our DFT code. Each adsorbed fragment and each step was calculated alone on a slab about 11 to 14 Å wide. Learned potentials proposed poses and paths, and rev-vdW-DF2 gave the structures and the adsorbates' harmonic vibrations. r²SCAN+rVV10, optB88-vdW and RPBE are single points on those. optB88-vdW is close kin to rev-vdW-DF2, so their agreement shows little. RPBE has no dispersion, and can leave a molecule unbound on those structures, which acts as a false barrier to its landing, so its kinetics means little for bulky precursors.", "network": "The steps were listed by rule: the loss of each ligand, the scissions of small fragments, chosen transfers of H and of ligands, and the ways to volatile products. A step outside that list may be faster. A metal complex or silane that any of our cycles doses is taken only in the pose in which it lands, even where a step makes it on the face. Some have a form that is lower by 0.2 to about 2 eV, so such a step can be far too slow.", "rates": "Harmonic transition-state theory, on the adsorbates' own modes less a saddle's lowest, with those under 50 cm⁻¹ raised to that, and ideal gases with their full entropy. There's no tunnelling, and equivalent paths count once. Diffusion and a molecule's landing in its adsorbed state are assumed to have no barrier. An atom joins or leaves a solid, with no barrier, as a bare adatom. On a flat face a lone one usually lies well above the solid, so the last ligand may leave more easily at a real step or island. A metal atom can also do so with one of the face's O, as at a kink, and in a further run with one halogen. Either can give etching, which may or may not be real. Where DFT's layers of a compound film's own elements, or of Al or Zn, gather into islands, atoms also pass straight between those and the solids, which can speed etching as well as growth, though a step's values are a lone adatom's. Other atoms first have to leave theirs.", "simulation": "Our own mean-field rate equations, with 15 sites a nm² and nothing fitted to measurements, ran from the clean face for up to 100 cycles. Residues can go on building up for thousands, so even a growth that isn't marked as still changing may later fall, or stop. By-products never return, one with a metal, Si or B but no C or H leaves no faster than its vapour pressure in that functional allows (where it isn't also a reactant, and the calculated solids and 100 Pa of O2 can make it up; RPBE's is often many powers of ten above the others', and can give false etching), and the face keeps its structure. In a cycle, residues stay on top and block the face, and a solid that their chemical potentials favour is only noted. The precursor was also run by itself, on the steps that all its cycles on this face share, and once more with its metal's carbides, nitrides, oxides and phosphides free to grow and one atomic layer of the film within reach. Any carbon of its own can also become graphite, with no barrier, in a third such run, and in no other. In those three its own O, and its N except on a nitride, are crowded as its other fragments are. No other solid has a surface of its own, so the model can miss the growth of an oxide that ends a real window. The cycles ended sooner only where they repeated exactly, or were very slow to integrate. Any others are marked as still changing if their deposit varied by over 5% plus 0.005 atoms a nm² in the last 30, unless they swing. A swing's mean can depend on the time steps. Bare foreign adatoms that are under 1e-20 a site name no solid, unless the face also holds islands of them, or bare carbon chains. A gas whose solids weren't calculated is assumed to have another halide's vapour pressure: MoOI4 takes MoOBr4's. In rev-vdW-DF2 at 300 °C, 37 pairs of one metal's like chlorides, bromides and iodides, of which at least one was under 100 Pa, differed by a mean 0.8 powers of ten (6% of the free energy of vaporisation), and Mo's and Rh's fluorides by up to 4.", "crowding": "A fragment's binding weakens as in DFT's layers of it, or of one with the same two or more atoms other than H, and steeply beyond the densest, which a small cell can make too sharp for a large ligand. Any other, and NH3, is raised by the layer's spreading pressure times its van der Waals footprint, and if it's volatile by at most its binding. Any attraction in DFT's layers is left out, unless single atoms gather into islands. A gas with a calculated vapour pressure counts as volatile above 1e-4 Pa, a sharp switch that can itself start or stop the growth. Only this cycle's own layers lend their curves, so another cycle on this face may crowd the same fragment differently. A molecule that may lie on top of the layer takes almost no room, so one that evaporates slowly can pile up past a layer. A metal complex's saddle is raised as its reactants are, and any other by the mean of its two sides. There are no hydrogen bonds between unlike species, so NH3 and H2O are hindered too much. In 5678 of our rev-vdW-DF2 calculations of a fragment or a saddle in a layer of another, made after this rule was chosen, the mean rise was 0.52 eV, and 0.80 eV by this rule, whose mean error was 0.50 eV (77% of the rises' mean size). 40% of those layers were of O, CO, Cl or F, and 75% on pure metals. A full layer can jam, since a step's products need their whole size in it, which can give a false lack of growth. Growth can be very sensitive to those sizes: making one residue 7% smaller cut one cycle's a hundredfold, and giving fragments that differ only in H their own sizes, in place of one, moved some onsets by over 200 K, in several functionals alike. The model also assumes that H crowds only H, that bare metal atoms crowd only each other, that a co-reactant's own O, N, halogen, Si, B, Al or Zn species crowd only each other (but for O beside a halide or oxide precursor), and that all the rest crowd each other. In DFT's layers those groups do crowd each other. The assumption stands in for a real layer's defects and for reactions on top of it, so the groups' amounts can add up to more than a real face holds. One further run has a single group."}, "checks_against_measurements": ["This model missed our pass mark against published processes (70% of each outcome right, and temperatures within 50 K, better than guessing their median and 75% in order). So did an earlier version, whose cases guided its changes. It ran at its own doses, on flat faces, and is fitted to no case, but wasn't built blind to any. Growth counted, self-limited or not, at any temperature that the paper tried, unless one foreign solid stayed favoured. The figures are rev-vdW-DF2's. Its new cases are too few for a pass. Of 6 processes that grew the metal, it grew it in 3, but all of those are just old cases with one more dose. In 6 that grew an oxide or a nitride, it grew no metal, but nothing else either. For 7 precursors, its temperatures of decomposition were a mean 219 K from the published ones (42% of the absolute temperature; +162 K with its sign), or 120 K (23%; +40 K) if their carbon can become graphite, against 85 K for guessing their median. Many of the published ones are only upper bounds, and one is disputed. On the old cases, which are no test of the changes, it grew the metal in 19 of the 24 that did (RPBE in 4, and rev-vdW-DF2 in 2 if every adsorbate crowds every other), and wrongly in 3 of the 11 that didn't. It was off by 78 K (16%; +58 K) in 18 lowest reported temperatures of growth, against 47 K for guessing, and by 267 K (50%; +255 K) in 8 of decomposition, or 126 K (24%; +37 K) with graphite, against 86 K. Temperatures outside 50 to 650 °C count as those ends, and without graphite 9 of the 15 precursors didn't decompose below 650 °C. Most of the processes that grew the metal burn the ligands of Ru, Rh or Ir, and none confirms the model's growth from a chloride, or of a silicide or an aluminide.", "The model also missed our pass mark on published processes for Co, Cu, Ni, Pt, W and four nitrides, with no silicide or aluminide among them. They were listed beforehand, but the model was then changed after runs on closely related cycles, and a few weren't calculated. In rev-vdW-DF2 it grew the metal in 13 of 15 that did (7 if every adsorbate crowds every other, and 4 in RPBE), though two of those were only a Cu precursor's own decomposition. The count stayed at 13 until more of nitrogen's steps were added, which made it 14, but that came after these results had been seen, so the gain is no test. It grew the metal in just 2 of 12 more that had been set aside as poorer tests. It grew a conducting nitride in 2 of 10 that did, and only from 450 °C. Of 28 that gave an oxide, another nitride or nothing, it wrongly grew the conductor in 11 (4 with that crowding), and nothing in 14. With O₂ or O₃ as the only co-reactant, all 12 processes of Co, Cu, Ni and W really gave oxides, but it gave the metal in 7. It was off by a mean 122 K (23% of the absolute temperature; +89 K with its sign) in 11 lowest reported temperatures of growth, most of all on the nitrides, against 79 K for guessing their median. In 11 temperatures of decomposition, many only bounds and none on Cu or Ni, it was off by 264 K (51%; +264 K), or 135 K (26%; +84 K) with graphite, against 66 K. Those figures count as 650 °C the 2 that didn't grow below that, and the 7 that didn't decompose (1 with graphite).", "Against the tabulated enthalpies of 26 whole reactions of 12 precursors (halides, carbonyls and RuO₄), for each molecule of precursor, the mean absolute error was 1.57 eV (47% of the mean size) in rev-vdW-DF2, 1.59 (47%) in r²SCAN+rVV10, 1.94 (57%) in optB88-vdW and 1.76 (52%) in RPBE. Every one was too far uphill in every method, so the methods' spread doesn't show this error. VASP repeated three of them in all but RPBE, and was a further 0.05 to 0.36 eV uphill (2% to 13% of the error). In rev-vdW-DF2, 93 differences between them of over 0.3 eV (5.1 on average) were 15% off, and 95% had the right sign. So rev-vdW-DF2 missed our pass mark (0.5 eV and 15%). For 3 that burn two precursors' ligands, the mean absolute error was 5.53 eV (8.9% of the mean size) in rev-vdW-DF2, 4.46 (7.1%) in r²SCAN+rVV10, 5.67 (9.1%) in optB88-vdW and 4.88 (7.8%) in RPBE. So rev-vdW-DF2 missed our pass mark (the same).", "Against 15 barriers of small molecules on Ru, Rh, Ir and NiAl, derived from measurements (three are those of functionals that match molecular beams, one of them RPBE), the mean absolute error was 0.41 eV (46% of the mean size) in rev-vdW-DF2, 0.50 (55%) in r²SCAN+rVV10, 0.35 (39%) in optB88-vdW and 0.16 (18%) in RPBE. On average rev-vdW-DF2 put the 7 from the gas 0.56 eV (77%) too low, the 5 splittings on the surface 0.29 eV (31%) too low and the 3 recombinations 0.28 eV (22%) too high. In rev-vdW-DF2, 29 differences between them of over 0.2 eV (0.87 on average) were 58% off, and 86% had the right sign. So rev-vdW-DF2 missed our pass mark (0.2 eV and 25%, with differences under 50% off and 85% right in sign). RPBE met it. Trends between faces are barely tested. No measured case had a halogen, a precursor or a large ligand, or was on Mo or a silicide.", "Against 9 binding energies of H, O and small molecules on Ru, Rh and Ir, derived from measurements, the mean absolute error was 0.33 eV (29% of the mean size) in rev-vdW-DF2, 0.49 (43%) in r²SCAN+rVV10, 0.33 (29%) in optB88-vdW and 0.29 (25%) in RPBE. In rev-vdW-DF2, all of them were too strong. RPBE's error is mostly that of NH₃ and two alkanes, which it binds too weakly or not at all. In rev-vdW-DF2, 7 differences between them of over 0.2 eV (0.61 on average) were 25% off, and 100% had the right sign. So rev-vdW-DF2 missed our pass mark (0.2 eV and 25%, with differences under 50% off and 85% right in sign). Trends between faces are barely tested. No measured case had a halogen, a precursor or a large ligand, or was on Mo or a compound."], "this_network": {"fragments": 18, "steps": {"with a saddle": 17, "dropped, since a fragment of theirs falls apart by itself": 4}, "layers": 2}, "how_steps_are_given": "Each functional's list is the reaction energy and the barrier (electronic, in eV), and log10 of the rate constant per second at 200, 300 and 400 °C. All are for the bare face, and count from reactants that lie apart, so crowding changes them. A rate is the constant times each reactant's coverage, and a landing's is for one site at its dose's pressure. The bonds and the prefactor are rev-vdW-DF2's, and the prefactor goes with the electronic barrier at 300 °C. The lists of fastest steps rank only scissions, chosen transfers and desorption, and not additions or most other reverse steps, which may be faster.", "cycle": {"simulation": "rev-vdW-DF2's at 400 °C", "outcome": "no growth of Mo, with solid MoO2 favoured", "route": "A closed route for one unit of film, which doesn't run at any useful rate. It's pieced together from the commonest steps in any of that simulation's cycles, with a preference for taking up a co-reactant and for ordinary by-products. On balance this route takes up no O2.", "net": {"reaction": "3 MoO2I2(g) → Mo(s) + 2 MoOI3(g) + 2 O2(g)", "electronic energy, and free energy at 200, 300 and 400 °C with each gas at 1 bar, in eV": {"rev-vdW-DF2": [9.95, 9.08, 8.91, 8.74], "r²SCAN+rVV10": [9.52, 8.66, 8.48, 8.31], "optB88-vdW": [10.13, 9.27, 9.1, 8.92], "RPBE": [9.99, 9.13, 8.96, 8.78]}, "agreement": "The functionals agree on the sign at 300 °C, where they differ by up to 0.62 eV, or 7% of its mean size.", "by_other_methods": {"about": "Enthalpy at 298 K, partly from measurement. The gases and the solid's free atoms are in each method, in Gaussians, with rev-vdW-DF2's vibrations. The atoms condense by their elements' measured enthalpies of sublimation (CRC Handbook, 2000), and a compound forms from its elements in rev-vdW-DF2. It has no spin–orbit coupling, whose lowering of a heavy atom would put deposition further downhill. No rate or simulation uses it. Against the tabulated enthalpies of 12 reductions of gaseous halides and oxides by H₂, the mean absolute error was 0.46 eV (20% of the mean size) in ωB97M-V, 0.55 (23%) in ωB97M(2) and 0.35 (15%) in CCSD(T). So ωB97M-V missed our pass mark (0.5 eV and 15%). On the 26 reactions by which the slabs' methods were checked, the mean absolute error was 0.72 eV (21% of the mean size) in ωB97M-V, 0.85 (25%) in ωB97M(2) and 0.32 (9.4%) in CCSD(T). On the 3 that burn ligands, the mean absolute error was 1.68 eV (2.7% of the mean size) in ωB97M-V, 1.68 (2.7%) in ωB97M(2) and 0.32 (2.1%) in CCSD(T) (on the 1 that gave a value). No scored case had Rh or Ir.", "enthalpy_at_25_°C_eV": {"CCSD(T)": 8.99, "ωB97M-V": 7.72, "ωB97M(2)": 9.4}}}, "doses": [{"dose": "MoO2I2", "sum": "3 MoO2I2(g) → Mo(s) + 2 MoOI3(g) + 4 O*", "steps": [{"step": "MoO2I2(g) → MoO2I2*", "times": "3", "rev-vdW-DF2": [-6.28, 0.0, 3.6, 3.6, 3.5], "r²SCAN+rVV10": [-7.0, 0.0, 3.6, 3.6, 3.5], "optB88-vdW": [-6.14, 0.0, 3.6, 3.6, 3.5], "RPBE": [-4.01, 0.0, 3.6, 3.6, 3.5]}, {"step": "MoO2I2* → MoOI2* + O*", "times": "2", "rev-vdW-DF2": [-0.27, 0.42, 8.5, 9.2, 9.8], "r²SCAN+rVV10": [-0.24, 0.45, 8.2, 9.0, 9.6], "optB88-vdW": [-0.32, 0.4, 8.7, 9.4, 10.0], "RPBE": [-0.33, 0.38, 8.9, 9.6, 10.1], "bonds_at_the_saddle": "Mo–O 2.69 Å", "log10_prefactor": 12.9}, {"step": "MoO2I2* → MoO2* + 2 I*, with no saddle by assumption", "note": "Many starts of MoO2I2* fell apart as they relaxed on the learned potential PET-MAD, so the simulation lets it split and rejoin with no saddle, beside any path that has one. DFT didn't test that.", "reaction_energy_eV": {"rev-vdW-DF2": -0.54, "r²SCAN+rVV10": -0.49, "optB88-vdW": -0.56, "RPBE": -0.6}}, {"step": "MoOI2* + I* → MoOI3*", "times": "2", "rev-vdW-DF2": [0.24, 0.45, 7.8, 8.6, 9.2], "r²SCAN+rVV10": [0.24, 0.51, 7.1, 8.1, 8.7], "optB88-vdW": [0.25, 0.44, 7.9, 8.7, 9.3], "RPBE": [0.32, 0.48, 7.4, 8.3, 9.0], "bonds_at_the_saddle": "Mo–I 3.12 Å", "log10_prefactor": 12.5}, {"step": "MoOI3* → MoOI3(g)", "times": "2", "rev-vdW-DF2": [6.97, 6.97, -54.2, -41.4, -32.4], "r²SCAN+rVV10": [7.53, 7.53, -60.1, -46.3, -36.6], "optB88-vdW": [6.79, 6.79, -52.3, -39.8, -31.1], "RPBE": [4.58, 4.58, -28.7, -20.4, -14.5], "log10_prefactor": 19.9}, {"step": "MoO2* → MoO* + O*", "rev-vdW-DF2": [0.02, 10.8, 11.1, 11.3], "r²SCAN+rVV10": [-0.01, 10.8, 11.1, 11.3], "optB88-vdW": [-0.01, 0.15, 11.0, 11.3, 11.5], "RPBE": [-0.07, 0.07, 11.8, 11.9, 12.0], "bonds_at_the_saddle": "Mo–O 3.15 Å", "log10_prefactor": 12.6}, {"step": "MoO* → Mo(s) + O*, as at a kink, with no saddle by assumption", "reaction_energy_eV": {"rev-vdW-DF2": -1.58, "r²SCAN+rVV10": -1.63, "optB88-vdW": -1.51, "RPBE": -1.52}}]}, {"dose": "O2", "sum": "4 O* → 2 O2(g)", "steps": [{"step": "2 O* → O2*, with no saddle by assumption", "times": "2", "note": "Many starts of O2* fell apart as they relaxed on the learned potential PET-MAD, so the simulation lets it split and rejoin with no saddle, beside any path that has one. DFT didn't test that.", "reaction_energy_eV": {"rev-vdW-DF2": 6.85, "r²SCAN+rVV10": 7.38, "optB88-vdW": 6.89, "RPBE": 6.29}}, {"step": "O2* → O2(g)", "times": "2", "rev-vdW-DF2": [1.65, 1.65, -1.2, 1.7, 3.7], "r²SCAN+rVV10": [1.42, 1.42, 1.2, 3.7, 5.4], "optB88-vdW": [1.7, 1.7, -1.8, 1.2, 3.3], "RPBE": [1.24, 1.24, 3.1, 5.3, 6.8], "log10_prefactor": 16.2}]}]}, "competing_reactions": {"fastest_steps_of_each_reactant_and_ligand": {"MoO2I2*": [{"step": "MoO2I2* → MoO2* + 2 I*, with no saddle by assumption", "values": "as above"}, {"step": "MoO2I2* → MoO2I* + I*", "rev-vdW-DF2": [-0.36, 0.35, 9.0, 9.6, 10.1], "r²SCAN+rVV10": [-0.3, 0.39, 8.6, 9.3, 9.8], "optB88-vdW": [-0.38, 0.29, 9.6, 10.2, 10.5], "RPBE": [-0.38, 0.33, 9.2, 9.8, 10.3], "bonds_at_the_saddle": "Mo–I 3.85 Å", "log10_prefactor": 12.7}, {"step": "MoO2I2* → MoOI2* + O*", "values": "as above"}, {"step": "MoO2I2* → MoO2I2(g)", "rev-vdW-DF2": [6.28, 6.28, -47.5, -35.9, -27.9], "r²SCAN+rVV10": [7.0, 7.0, -55.2, -42.3, -33.3], "optB88-vdW": [6.14, 6.14, -46.0, -34.7, -26.9], "RPBE": [4.01, 4.01, -23.3, -16.0, -10.9], "log10_prefactor": 19.3}], "O2*": [{"step": "O2* → 2 O*", "rev-vdW-DF2": [-6.85, 0.08, 11.6, 11.7, 11.8], "r²SCAN+rVV10": [-7.38, 0.05, 11.9, 12.0, 12.1], "optB88-vdW": [-6.89, 0.08, 11.6, 11.8, 11.9], "RPBE": [-6.29, 0.14, 11.0, 11.2, 11.4], "bonds_at_the_saddle": "O–O 1.30 Å", "log10_prefactor": 12.4}, {"step": "O2* → O2(g)", "values": "as above"}]}, "the_precursor_alone": {"about": "One dose and purge of the precursor on the clean face at 400 °C, in rev-vdW-DF2's simulation.", "gases_given_off_less_taken_up_per_nm2": {"MoO2I2(g)": -11, "MoOI3(g)": 7.0, "I2(g)": 0.067, "MoOI2(g)": 0.014}, "left_on_each_nm2": {"O*": 14}, "doubt": "For its gases to leave at 400 °C, the model's crowding has to weaken their binding: MoOI3's by at least 4.2 eV. On a real face they may stay, or react in another way.", "one_of_its_routes": "MoO2I2(g) → 1/3 Mo(s) + 2/3 MoOI3(g) + 4/3 O*", "steps": [{"step": "MoO2I2(g) → MoO2I2*", "values": "as above"}, {"step": "MoO2I2* → MoOI2* + O*", "times": "2/3", "values": "as above"}, {"step": "MoO2I2* → MoO2* + 2 I*, with no saddle by assumption", "times": "1/3", "values": "as above"}, {"step": "MoOI2* + I* → MoOI3*", "times": "2/3", "values": "as above"}, {"step": "MoOI3* → MoOI3(g)", "times": "2/3", "values": "as above"}, {"step": "MoO2* → MoO* + O*", "times": "1/3", "values": "as above"}, {"step": "MoO* → Mo(s) + O*, as at a kink, with no saddle by assumption", "times": "1/3", "values": "as above"}]}, "by_thermodynamics": {"about": "Each reactant's most favourable overall reaction by itself or with the film, whatever its rate, among the calculated solids and this network's gases, by rev-vdW-DF2's free energy at 300 °C.", "MoO2I2": {"reaction": "Mo(s) + MoO2I2(g) → MoI2(s) + MoO2(s)", "electronic energy, and free energy at 200, 300 and 400 °C with each gas at 1 bar, in eV": {"rev-vdW-DF2": [-2.69, -1.48, -1.24, -1.01], "r²SCAN+rVV10": [-3.13, -1.92, -1.68, -1.45], "optB88-vdW": [-2.95, -1.74, -1.5, -1.27], "RPBE": [-0.73, 0.47, 0.71, 0.95]}, "agreement": "The functionals disagree on the sign at 300 °C, where they differ by up to 2.39 eV, or 186% of its mean size."}, "O2": {"reaction": "Mo(s) + O2(g) → MoO2(s)", "electronic energy, and free energy at 200, 300 and 400 °C with each gas at 1 bar, in eV": {"rev-vdW-DF2": [-6.27, -5.32, -5.13, -4.94], "r²SCAN+rVV10": [-6.48, -5.53, -5.34, -5.15], "optB88-vdW": [-6.56, -5.61, -5.42, -5.23], "RPBE": [-5.19, -4.23, -4.04, -3.86]}, "agreement": "The functionals agree on the sign at 300 °C, where they differ by up to 1.38 eV, or 28% of its mean size."}}, "decomposition_in_the_gas": {"method": "Single points in Gaussian bases in our DFT code, on PBE0-D3(BJ) structures, for the single steps that a search with the learned potential OrbMol-v2 found likeliest. Saddles have transition-state theory's rates, and bonds that break without one a ceiling, from rejoining at every collision. The rates are for 10 Pa of the vapour in 100 Pa of N2, and are forward ones alone, so less is lost where the products rejoin. Surfaces, chains and routes of several steps aren't counted, and can be far faster. Against 5 measured rates of silanes' and aluminium alkyls' eliminations at high pressure, the rates were off by a mean factor of 18.1 in ωB97M-V, 19.8 in PBE0-D3(BJ) and 86.0 in r²SCAN-D4. As free-energy barriers, in ωB97M-V, 8 differences between them of over 0.2 eV (0.68 on average) were 29% off, and 100% had the right sign. So ωB97M-V missed our pass mark (tenfold, with differences under 50% off and 85% right in sign). No transition metal's rate was checked, nor the slowing at low pressure. These rates aren't in the simulation.", "MoO2I2": {"fastest_at_400_°C": "MoO2I2 → MoO2I + I", "log10 of a ceiling on the calculated channels' forward rate per second at 200, 300 and 400 °C": {"ωB97M-V": [-12.8, -8.4, -5.3], "PBE0-D3(BJ)": [-15.4, -10.5, -7.0], "r²SCAN-D4": [-16.6, -11.4, -7.8], "ωB97M(2)": [-16.1, -11.0, -7.5], "CCSD(T)": [-15.3, -10.3, -6.9]}}, "O2": {"fastest_at_400_°C": "O2 → 2 O", "log10 of a ceiling on the calculated channels' forward rate per second at 200, 300 and 400 °C": {"ωB97M-V": [-48.3, -38.7, -32.0], "PBE0-D3(BJ)": [-49.1, -39.4, -32.5], "r²SCAN-D4": [-51.4, -41.2, -34.1], "ωB97M(2)": [-47.9, -38.4, -31.7], "CCSD(T)": [-45.8, -36.6, -30.2]}}}}, "simulated_growth": {"about": "Simulated every 25 °C. Growth is the metal's atoms a nm² in the last cycle, and counts from 0.15. It's unlimited, as in chemical vapour deposition, if it's over 30 or if a dose of the precursor by itself still deposits over a quarter as much after 200 to 1,900 s of it, on the shared steps, which lack any traps or routes that this cycle's add. That deposit may then still be changing, by tenfold or more. What one reactant deposits otherwise is named at about that share, and etching is a net loss of the metal. Such rates assume an endless supply of gas. Self-limited growth needn't be saturated, since the cycle may clear the residues that stop a reactant by itself. A window is where growth is self-limited, the metal's share of the deposit is within 9 at.% of the film's, the precursor doesn't go on depositing with its residues, and no foreign solid is named. One is named only if it's favoured at the end of every dose (in unlimited growth, of the precursor's), among the elements and the incomplete set of compounds, nearly all binary, that were calculated. The face also has to hold over one atom a nm² of each of its foreign elements, even if only in whole ligands, so a solid may be favoured within a window too. Of several, the one that gains most for each of its atoms is named, though another may be more stable. All four functionals put every checked deposition from a halide, a carbonyl or RuO4 too far uphill, by about half of its enthalpy's mean size, so a lack of growth, or etching, may be false even where they agree.", "doubt": "In rev-vdW-DF2 MoO2I2's dose is over 10,000 times its vapour pressure at 50 to 75 °C, so it would probably just condense there. The model doesn't let it, so any growth there may be false. Near or below the simulated amounts of O*, DFT's layers rebuild the face or react, so their saturation is unsure, and a real face may go on reacting.", "rev-vdW-DF2": {"outcomes": {"50 to 650 °C": "no growth of Mo, with solid MoO2 favoured"}, "°C": [100, 150, 200, 250, 300, 350, 400], "Mo in a cycle": [0, 0, 0, 0, 0, 0, 0], "Mo from the precursor alone": [0, 0, 0, 0, 0.0086, 0, 0], "at_400_°C_where_the_cycles_give_no_growth": {"left_on_each_nm2": {"O*": 15}}}, "r²SCAN+rVV10": {"outcomes": {"50 to 650 °C": "no growth of Mo, with solid MoO2 favoured"}, "°C": [100, 150, 200, 250, 300, 350, 400], "Mo in a cycle": [0, 0, 0, 0, 0, 0, 0], "Mo from the precursor alone": [0, 0, 0, 0.027, 0, 0, 0], "at_400_°C_where_the_cycles_give_no_growth": {"left_on_each_nm2": {"O*": 15}}}, "optB88-vdW": {"outcomes": {"50 to 650 °C": "no growth of Mo, with solid MoO2 favoured"}, "°C": [100, 150, 200, 250, 300, 350, 400], "Mo in a cycle": [0, 0, 0, 0, 0, 0, 0], "Mo from the precursor alone": [0, 0, 0.012, 0.025, 0, 0, 0], "at_400_°C_where_the_cycles_give_no_growth": {"left_on_each_nm2": {"O*": 16}}}, "RPBE": {"outcomes": {"50 to 650 °C": "no growth of Mo, with solid Mo4O11 favoured"}, "°C": [100, 150, 200, 250, 300, 350, 400], "Mo in a cycle": [0, 0, 0, 0, 0, 0, 0], "Mo from the precursor alone": [0, 0, 0, 0, 0, 0, 0], "at_400_°C_where_the_cycles_give_no_growth": {"left_on_each_nm2": {"O*": 14}}}, "rev-vdW-DF2, if every adsorbate crowds every other": {"50 to 650 °C": "no growth of Mo, with solid MoO2 favoured"}, "rev-vdW-DF2, if a metal atom can join or leave the film with one halogen, as at a kink": {"50 to 650 °C": "no growth of Mo, with solid MoO2 favoured"}}, "one_simulated_cycle": {"about": "Cycle 3 of rev-vdW-DF2's simulation at 400 °C, on each nm². Only the largest amounts are given.", "doses": [{"dose": "MoO2I2", "gases_given_off_less_taken_up": {"O2(g)": 0.025}, "left_after_its_purge": {"O*": 15}}, {"dose": "O2", "gases_given_off_less_taken_up": {"O2(g)": -0.025}, "left_after_its_purge": {"O*": 15}}]}, "simulated_window_up_to_400_°C": {"rev-vdW-DF2": "none", "r²SCAN+rVV10": "none", "optB88-vdW": "none", "RPBE": "none", "agreement": "No functional has one.", "rev-vdW-DF2, if every adsorbate crowds every other": "none", "rev-vdW-DF2, if a metal atom can join or leave the film with one halogen, as at a kink": "none"}}